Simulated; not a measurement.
{"formula": "KNi(N2HS2)(CN)2", "space_group": "P2_1/c", "property": "relaxed structure and formation energy", "method": {"name": "r²SCAN+rVV10", "program": "dft", "known_error": "On molecular and organic crystals with hydrogen in our tests, none with a Hubbard U, it put 14 formation energies 0.1 eV per atom below their measured enthalpies, and made volumes 5% too small, on average. Its competing phases and elements may have used any of our builds. Put on one zero, their energies agreed within 0.13 meV per atom in nine of ten, but about one magnetic run in fifty ended in another state."}, "notes": ["The hull is built from a list of measured and predicted phases of these elements, in the same method. Most of those were relaxed by a learned potential and then loosely by DFT, which in a few left the potential's cell as it was.", "In our tests the cohesive energies of 22 transition metals missed by 0.4 eV per atom on average, and a compound carries its elements' errors in proportion.", "A label such as C1 counts that element's sites, in the structure's order.", "Our list of phases has no other structure of this formula, so none was compared.", "The gap in r²SCAN+rVV10 is typically 20 to 30% too narrow, by our tests."], "structure": {"cell": {"a": 4.007, "b": 18.008, "c": 10.361, "beta": 95.07}, "sites": [["K", "4e", 0.2208, 0.0703, 0.1426], ["Ni", "4e", 0.2984, 0.1203, 0.701], ["C", "4e", 0.256, 0.02, 0.6715], ["C", "4e", 0.4604, 0.5996, 0.6474], ["N", "4e", 0.0426, 0.1436, 0.5503], ["N", "4e", 0.1291, 0.2232, 0.1205], ["N", "4e", 0.2322, 0.5444, 0.1623], ["N", "4e", 0.3135, 0.5826, 0.5494], ["H", "4e", 0.062, 0.6069, 0.018], ["S", "4e", 0.0482, 0.7277, 0.9878], ["S", "4e", 0.3519, 0.2351, 0.7428]], "relaxed_in": "r²SCAN+rVV10", "before_relaxation": {"source": "a calculated one from the Materials Cloud three-dimensional crystals database, as copied in the data set Massive Atomic Diversity", "space_group": "P2_1/c", "cell": {"a": 4.254, "b": 18.242, "c": 10.117, "beta": 96.48}, "sites": [["K", "4e", 0.2322, 0.0734, 0.1395], ["Ni", "4e", 0.308, 0.1164, 0.6993], ["C", "4e", 0.2451, 0.0183, 0.6743], ["C", "4e", 0.4515, 0.5953, 0.6479], ["N", "4e", 0.0602, 0.1412, 0.5465], ["N", "4e", 0.1761, 0.2277, 0.1191], ["N", "4e", 0.207, 0.5455, 0.1669], ["N", "4e", 0.3015, 0.579, 0.5473], ["H", "4e", 0.0494, 0.6055, 0.0259], ["S", "4e", 0.0108, 0.7254, 0.9921], ["S", "4e", 0.388, 0.2281, 0.7426]]}}, "values": {"formation_energy_eV_per_atom": -0.048, "energy_above_hull_meV_per_atom": 331, "cohesive_energy_eV_per_atom": 4.5, "band_gap_eV": 1.65, "gap_is_direct": true, "least_direct_gap_eV": 1.65, "density_g_per_cm3": 2.17, "volume_Å3_per_atom": 16.92, "magnetic_order": "none", "dimensions_of_bonding": 3, "is_polar": false, "nearest_neighbours_Å": {"N–H": 1.03, "C–N": 1.17, "N–S": 1.55, "Ni–C": 1.81, "K–N": 2.78}, "neighbours": {"K": "6 N at 2.78 to 2.95 Å [KN₆ octahedron, angles 75 to 108°]", "Ni": "2 C at 1.81 and 1.84 Å, 1 N at 1.84 Å and 1 S at 2.12 Å [NiC₂NS square]", "C1 and C2": "1 N at 1.17 Å and 1 Ni at 1.81 to 1.84 Å (N–C–Ni 175 to 176°)", "N1": "1 H at 1.03 Å, 1 S at 1.60 Å and 1 Ni at 1.84 Å (S–N–Ni 122°)", "N2": "2 S at 1.55 and 1.66 Å (118° apart) and 1 K at 2.78 Å", "N3": "1 C at 1.17 Å and 2 K at 2.87 and 2.89 Å", "N4": "1 C at 1.17 Å and 3 K (1 at 2.80, 1 at 2.85 and 1 at 2.95 Å)", "H": "1 N at 1.03 Å, facing 1 N at 1.95 Å (N–H···N 173°)", "S1": "2 N at 1.55 and 1.60 Å (106° apart)", "S2": "1 N at 1.66 Å and 1 Ni at 2.12 Å (N–S–Ni 104°)"}, "shortest_distances_of_other_pairs_Å": {"K–C": 3.17}, "lowest_mixture_of_other_formulas": [{"formula": "N2", "space_group": "P4_2/mnm", "share_of_atoms": 0.273, "formation_energy_eV_per_atom": -0.047, "structure_is_from": "the Materials Project"}, {"formula": "K2Ni3S4", "space_group": "Fddd", "share_of_atoms": 0.245, "formation_energy_eV_per_atom": -0.865, "structure_is_from": "the Materials Project"}, {"formula": "C3H6N6", "space_group": "P2_1/c", "share_of_atoms": 0.227, "formation_energy_eV_per_atom": -0.23}, {"formula": "C", "share_of_atoms": 0.136}, {"formula": "K2S3", "space_group": "Cmc2_1", "share_of_atoms": 0.091, "formation_energy_eV_per_atom": -0.972, "structure_is_from": "the Materials Project"}, {"formula": "NiS2", "space_group": "Pa-3", "share_of_atoms": 0.027, "formation_energy_eV_per_atom": -0.46, "structure_is_from": "the Materials Project"}], "energy_above_that_mixture_meV_per_atom": 331}, "measured": ["Measured: volume 18.15 Å³/atom (diffraction)."], "notes_on_the_results": {"notes": ["DFT reaches this structure both by itself and after a learned potential has taken the relaxation's first steps. No distortion of lower symmetry was looked for, except any that an order of spins or orbitals brings, so the crystal may be unstable against one.", "The formation energy is relative to bcc K, ferromagnetic fcc Ni, graphite, N₂ molecules, H₂ molecules and orthorhombic S₈.", "The relaxed crystal is itself among the listed phases, and the Materials Project or the COD lists a sample in its space group.", "No moments survive from a start with parallel spins.", "The band gap is direct, at a point near k = (0.3, 0.06, 0.06). Here k is in the reciprocal axes of the conventional cell."]}, "run_times": {"relaxation_and_ground_state": ["The learned potential PET-OMat, first guess at the structure, which DFT may not use (44 atoms): 17 s on 4 vCPUs (Intel Xeon).", "r²SCAN+rVV10 single point, 3 runs (44 atoms): from 11 s (12 k-points, spin-polarised) to 16 s (48 k-points) on 16 vCPUs (AMD EPYC), summing to 40 s.", "r²SCAN+rVV10 relaxation, 4 runs (44 atoms): from 7 s (10 k-points, 2 steps) to 37 s (10 k-points, 9 steps) on 16 vCPUs, summing to 84 s.", "r²SCAN+rVV10 single point with band energies, 3 runs (44 atoms, 16 k-points): from 24 s (bands at 43 k-points) to 56 s (bands at 44 k-points) on 16 vCPUs, summing to 2.0 min.", "Together these used 67 vCPU-minutes."]}}